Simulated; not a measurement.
{"what": "Modifying a surface, as before an etch: added Br, on bare Ir(111)", "coverage": "9 Br atoms in the cell, which is 11.8 per nm², or 3/4 for each (1×1) cell of the unreconstructed face", "series": "The coverage changes, through 1, 3, 4, 6, 9 and 12 in the cell.", "method": "Plane-wave PAW DFT in our DFT code, with a smooth cutoff centred on 570 eV, a shifted 4×4 mesh, a dipole correction, and Gaussian smearing of 0.2 eV, extrapolated to zero. Slabs and gases were relaxed in r²SCAN+rVV10. RPBE and rev-vdW-DF2 are single points on the r²SCAN+rVV10 structures and lattice, and of those only rev-vdW-DF2 has dispersion. The cell keeps the untreated lattice, so a modified layer can be strained. Energies have no zero-point, thermal or spin–orbit terms, and none is a barrier. Each slab's energy had a search for lower electronic states, spin-polarised ones included. Each gas is the lowest of a few shapes, in each functional's own lowest spin, which needn't be the measured ground state.", "starting_surface": "Ir₆₀, over 76.4 Å². The slab was cut from the bulk crystal, with 5 atomic layers. The lowest 2 are held at the bulk's places.", "search": "Basin hopping with short anneals, on the learned potentials PET-MAD-XS and PET-MAD-S (1.6), which have no spin, tried 11,270 structures, with the added atoms on the surface, in its bonds and beneath it. From the lowest, 200 more were tried on another learned potential. In at least one round the lowest there didn't count, as part of its layer had come off or stood too high. The lowest structures on like materials, at a lower coverage (repeated at other sites) and with other added elements were also tried here, first on a learned potential. The surface's own atoms could move, but none was added or lost. A structure didn't count if a molecule had come off, if two like added atoms had bonded, if one lay among the held atoms, or if it stood over 6 Å above the starting top. DFT calculated 20 of them and relaxed 15, with PET-MAD-S choosing the optimiser's steps. DFT ranked them without spin, apart from the few that had a search for lower states, and then tried 18 of the others again with spin. The lowest in this cell needn't be the real surface's form, nor one that it can reach.", "known_errors": "This kind's check against measurements passed for structures, and missed for energies and levels. In r²SCAN+rVV10, 25 bond lengths of adatoms on metals, Si and Ge were off by a mean 1.3% (0.03 Å), and the commonest site was right in all 30 layers, though for I on Ni(100) the lowest structure was a rebuilt one, and not the measured overlayer. It overbound H, O, Cl and I on metals by a mean 12% of the bond to the free atom (0.41 eV in 14 cases, against a mark of 8%), and by 28% in the four with a halogen. On those 14, rev-vdW-DF2 erred by 12% and RPBE by 5%. They take the lowest calculated coverage, which can be below the measured one. In r²SCAN+rVV10, eight changes of a work function, ionisation energy or electron affinity were off by a mean 38% (0.51 eV, against a mark of 25%), and 11 of 12 measured signs were right. The largest error was 87% (2.6 eV), for O on diamond, where the search found a rebuilt layer that the real surface needn't have. Against nine measured enthalpies of reactions among main-group gases, the bare electronic energies were off by a mean 2% (0.16 eV) in r²SCAN+rVV10, 8% in RPBE, 5% in rev-vdW-DF2 and 2% in HSE06. Against four of tungsten's fluorides, which also lack spin–orbit coupling, r²SCAN+rVV10 overbound by a mean 7% (0.9 eV). Removal energies haven't been checked against measurements, and aren't etch rates. They can jump by several eV between coverages, with how well the hole heals. Of about 1,600 whose remaining atoms another calculation also reached, a fifth were over 10% lower with the rest in its lowest known form. RPBE's removal energies can be far below the others'. In one test each on Si, TiN and HfO₂, relaxing the slabs in RPBE at its own volume raised them by 1, 5 and 19% (up to 0.65 eV), which closed under a fifth of that difference. A second search, twice as hard and from another seed, ended over 0.05 eV a cell above or below the first in 3 of 78 plain overlayers, and in 33 of 76 rebuilt layers. Those 33 differed by a median 3% of the mean reaction energy (0.04 eV), and four by over 10%. On the same structures and one k-point, VASP differed from our DFT code by a mean 0.7% in both 173 reaction energies (0.01 eV) and 100 removal energies (0.03 eV). Lower structures can still have been missed. A rebuilt layer's shift of levels depends on the structure that its search ended in, which all the methods share. In 76 such layers a second search moved it by a mean 22% (0.24 eV) in r²SCAN+rVV10, and by up to 2 eV, with a change of sign. It moved 78 plain overlayers' shifts by a mean 4%, and seven of those by 0.05 to 0.5 eV.", "lowest_structure_in_r²SCAN+rVV10": "Back bonds broken in the cell: 9. Added atoms that lie beneath a neighbour: 3. Atoms other than H, N, O, S and halogens that lie over 1.2 Å from the starting places that they best match: 1 Ir (up to 5.5 Å; 1 lifted by over 1.5 Å, and at most 3.8).", "reaction_energies_eV (negative is downhill)": [{"reaction": "1/2 Br₂(g) → Br(surface)", "mean_from_the_starting_surface": {"r²SCAN+rVV10": -1.29, "RPBE": -0.59, "rev-vdW-DF2": -1.09}, "methods_on_its_sign": "they agree", "mean_from_6_to_9_in_the_cell": {"r²SCAN+rVV10": -0.44, "RPBE": -0.02, "rev-vdW-DF2": -0.31}}, {"reaction": "Br(g) → Br(surface)", "mean_from_the_starting_surface": {"r²SCAN+rVV10": -2.46, "RPBE": -1.7, "rev-vdW-DF2": -2.33}, "methods_on_its_sign": "they agree"}, {"reaction": "HBr(g) → Br(surface) + 1/2 H₂(g)", "mean_from_the_starting_surface": {"r²SCAN+rVV10": -0.77, "RPBE": -0.11, "rev-vdW-DF2": -0.65}, "methods_on_its_sign": "they agree"}], "taking_off_an_atom": {"about": "The energy to take one atom of the surface into the gas, alone or with ligands from within 5 Å. PET-MAD-S ranked up to 12 unlike atoms that have enough within that reach, mostly with only their own and the nearest others, and DFT relaxed what the easiest of those left behind. That had no further search, so each value is an upper bound on its reaction's energy in this cell. A lone atom was taken from a modified site. Bonds and moves are net changes, since a like atom can drop into the hole. Only these products were tried.", "from_this_surface": [{"leaves_as": "IrBr₂(g)", "its_unpaired_electrons_in_r²SCAN+rVV10": 3, "energy_eV": {"r²SCAN+rVV10": 3.27, "RPBE": 2.21, "rev-vdW-DF2": 3.33}, "methods_on_the_sign": "they agree", "bonds_cut": {"Ir–Br": 3}, "its_ligands": "It had 2 of its 2 ligands already.", "atoms_tried": 9, "largest_move_of_the_rest_Å": 0.1}, {"leaves_as": "IrBr₃(g)", "its_unpaired_electrons_in_r²SCAN+rVV10": 2, "energy_eV": {"r²SCAN+rVV10": 3.32, "RPBE": 1.4, "rev-vdW-DF2": 3.06}, "methods_on_the_sign": "they agree", "bonds_cut": {"Ir–Br": 3}, "its_ligands": "It had 3 of its 3 ligands already.", "atoms_tried": 9, "largest_move_of_the_rest_Å": 0.24}], "from_the_starting_surface": [{"leaves_as": "Ir(g)", "its_unpaired_electrons_in_r²SCAN+rVV10": 3, "energy_eV": {"r²SCAN+rVV10": 9.39, "RPBE": 8.04, "rev-vdW-DF2": 9.35}, "methods_on_the_sign": "they agree", "bonds_cut": {"Ir–Ir": 9}, "atoms_tried": 1, "largest_move_of_the_rest_Å": 0.05}]}, "the_modified_layer": {"about": "All in r²SCAN+rVV10, as means over each group. For the surface's own atoms, two numbers are the values before and after the modification. Bonds are judged by distance. A back bond joins two of the starting surface's atoms, other than H and terminal groups, and counts as broken once it's 25% longer or another atom has gone into it. ICOHP (more negative for a stronger covalent bond, and not a bond energy) and the bond order ICOBI come from our DFT code's own, still provisional projection, and compare only between bonds of the same elements. Bader's charges are left out where their basins are in doubt. Löwdin's depend on the projection, and show only trends.", "added_atoms": [{"atoms": "4 Br, bonded to 2 Ir", "height_over_those_Å": 2.14, "Bader_charge_e": -0.22, "Löwdin_charge_e": -0.14, "Br–Ir": {"length_Å": 2.541, "range_Å": [2.48, 2.63], "ICOHP_eV": -2.16, "ICOBI": 0.36}}, {"atoms": "3 Br, bonded to 2 Ir, with at least one of those over 0.6 Å above it", "height_over_those_Å": 0.54, "Bader_charge_e": -0.16, "Löwdin_charge_e": -0.04, "Br–Ir": {"length_Å": 2.45, "range_Å": [2.34, 2.5], "ICOHP_eV": -2.76, "ICOBI": 0.45}}, {"atoms": "2 Br, bonded to 1 Ir", "height_over_those_Å": 1.53, "Bader_charge_e": -0.33, "Löwdin_charge_e": -0.29, "Br–Ir": {"length_Å": 2.418, "ICOHP_eV": -3.23, "ICOBI": 0.64}}], "lowest_and_highest_added_atom_over_the_starting_top_Å": [1.94, 5.38], "mean_distance_to_the_nearest_like_added_atom_Å": {"Br": 3.36}, "the_surface's_atoms": [{"atoms": "11 Ir, bonded to 1 Br of the added atoms", "rise_Å": -0.02, "Bader_charge_e": [-0.07, 0.09], "change_of_Löwdin_charge_e": 0.09, "back_bonds_an_atom": {"before": 9.0, "kept": 8.5, "broken": 0.5}, "kept_back_bonds": {"to": "Ir", "length_Å": [2.698, 2.694], "ICOHP_eV": [-1.53, -1.51], "ICOBI": [0.276, 0.265]}}, {"atoms": "1 lifted Ir, bonded to 5 Br of the added atoms", "rise_Å": 3.85, "Bader_charge_e": [-0.07, 0.67], "change_of_Löwdin_charge_e": 0.48, "back_bonds_an_atom": {"before": 9.0, "kept": 0.0, "broken": 9.0}}], "broken_back_bonds_in_the_cell": 9}, "levels_eV": {"work_function_before_and_after": {"r²SCAN+rVV10": [5.65, 6.39], "RPBE": [5.36, 6.02], "rev-vdW-DF2": [5.77, 6.25]}, "its_change": {"r²SCAN+rVV10": 0.74, "RPBE": 0.66, "rev-vdW-DF2": 0.48}}, "other_structures": {"others_that_r²SCAN+rVV10_relaxed_to_within_0.01_to_0.2_eV_a_cell": 4, "some_with_other_sites_or_bonds (which needn't be the next lowest)": [{"r²SCAN+rVV10_energy_above_this_one_eV_a_cell": 0.27, "added_atoms": "3 Br bonded to 1 Ir; 3 Br bonded to 2 Ir, with at least one of those over 0.6 Å above it; 2 Br bonded to 2 Ir; 1 Br bonded to 3 Ir. Broken bonds of the surface's own: 9."}, {"r²SCAN+rVV10_energy_above_this_one_eV_a_cell": 2.28, "added_atoms": "3 Br bonded to 1 Ir; 3 Br bonded to 3 Ir, in an fcc hollow; 3 Br bonded to 3 Ir, in an hcp hollow. Broken bonds of the surface's own: 0."}]}, "structure": {"about": "Relaxed in r²SCAN+rVV10, in Cartesian Å, and without its 36 deepest atoms.", "cell": [[9.391, 0.0, 0.0], [-4.695, 8.133, 0.0], [0.0, 0.0, 28.0]], "added": ["Br -1.91 5.21 16.18", "Br 1.25 3.81 16.17", "Br -1.16 6.93 13.34", "Br 1.97 5.57 13.33", "Br -0.72 3.46 13.19", "Br 5.25 4.68 12.98", "Br 2.74 2.11 12.97", "Br 6.39 1.24 12.88", "Br -4.63 8.05 12.73"], "others": ["Ir -0.05 5.17 14.64", "Ir -0.80 6.76 10.87", "Ir 1.58 5.45 10.86", "Ir -0.76 4.05 10.82", "Ir 6.26 5.39 10.79", "Ir 3.95 4.08 10.78", "Ir 3.88 1.38 10.77", "Ir 1.59 2.73 10.77", "Ir 6.27 2.67 10.74", "Ir 6.25 0.01 10.74", "Ir 3.90 6.84 10.72", "Ir 1.54 0.00 10.72", "Ir 0.78 4.07 8.67", "Ir -1.57 5.42 8.67", "Ir 0.77 6.76 8.66", "Ir 3.12 5.43 8.64", "Ir -1.54 2.68 8.64", "Ir 3.13 0.00 8.64", "Ir 0.75 1.37 8.63", "Ir 5.50 4.06 8.62", "Ir 5.47 1.35 8.62", "Ir 3.13 2.72 8.62", "Ir 7.83 0.02 8.62", "Ir -3.91 6.78 8.61"]}, "run_times": ["r²SCAN+rVV10 relaxation of the starting surface in our DFT code, with other functionals' single points (60 atoms): 1,848 s on 16 vCPUs (AMD EPYC).", "r²SCAN+rVV10 relaxations of a gas in our DFT code, with other functionals' single points, 7 runs (1 to 4 atoms): 29 to 4,748 s each on 8 vCPUs (AMD EPYC, Intel Xeon).", "relaxations with the treatment undone, on the learned potential PET-MAD-S (1.6): 28 s on 32 vCPUs (Intel Xeon).", "r²SCAN+rVV10 relaxations of the surfaces that products leave behind, in our DFT code, with other functionals' single points, 2 runs (59 to 66 atoms): 1,747 to 2,750 s each on 32 vCPUs (AMD EPYC, Intel Xeon).", "basin hopping on the learned potentials PET-MAD-XS and PET-MAD-S (1.6), 2 runs (69 atoms): 1,069 to 1,348 s each on 16 vCPUs (Intel Xeon).", "random changes to structures, with no calculation: 7 s on 4 vCPUs (AMD EPYC).", "relaxations with a learned potential, and not DFT, 4 runs (69 atoms): 1 to 20 s each on one shared H100.", "r²SCAN+rVV10 relaxations of a coverage's candidates in our DFT code, with other functionals' single points, 2 runs (69 atoms): 7,886 to 10,078 s each on 32 vCPUs (Intel Xeon).", "a look for atoms to remove, on the learned potential PET-MAD-S (1.6): 123 s on 32 vCPUs (AMD EPYC 9755)."]}